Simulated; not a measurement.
{"material": "amorphous SiO₂/largely crystalline HfO₂ with an oxide layer of 75% P and 25% Po", "family": "dipole layers between amorphous silica and largely crystalline hafnia", "design": {"dopant": "P", "codopant": "Po", "share": 25}, "added_cations_1e14_per_cm2": {"P": 5.44, "Po": 1.81}, "method": "Learned potentials made this structure. NEP89 quenched the two films, and PET-MAD relaxed them, and then, with every mass set to 25 u, melted the middle of the stack at 5000 K, held it at 3200 K for 4.5 ps, cooled it to 1400 K in 9 ps and then to 100 K, and relaxed it. r²SCAN at 500 eV (PAW, Γ point, dipole correction) then relaxed it for up to 12 steps, towards 0.12 eV/Å. Atoms tagged 0 stayed where the potentials put them, and those tagged 2 moved as one body. The undoped stacks' and crystalline oxides' values were calculated beforehand in the DFT code, with the same PAW files. A threshold shift is the vacuum step of a blank, which is the same stack with a layer of HfO₂, less this stack's. In trials with P alone, no chain of bonds joined the silica to the hafnia in 3 of 16 cells. The shift of such a cell is that of two separate faces with the oxide between them, and not of a bonded gate stack.", "check_against_measurements": "This method missed its check: for six elements, differences between mean shifts were 0.32 V off, where 0.25 was allowed and predicting no change gives 0.44. That supports a large change's direction, and not its size. The other quantities are unchecked. No measured shift was compared for P. No measured shift was compared for Po.", "limits": "There is no silicon channel, gate metal or fixed charge, and the layer was put at the interface by hand. The potentials have no explicit long-range electrostatics. PET-MAD's energies favour large dipoles more than r²SCAN's do, so it probably exaggerates differences between layers. The slab's free faces can set its gap. The melt's height is fixed by an assumed volume for each oxide, which the added thickness mostly repeats.", "note": "This is one small glass. Its step scatters from glass to glass by 0.6 to 1.2 V, depending on the layer, so only the mean of many is a prediction. A state's shares are as the DFT code divides it among the atoms, and another division would give other shares.", "zero_of_the_shifts": "The blank only adds HfO₂ to HfO₂, which should shift nothing, yet its vacuum step lies 0.26 ± 0.05 V from that of the stack with no layer, for an unknown cause. So the zero of these shifts is unsure by about that much, and those from the blank were mostly more negative than the measured ones.", "threshold_shift_of_all_cells_V": {"mean": -1.216, "standard_error": 0.086, "cells": 121, "mean_from_the_stack_with_no_layer": -0.967}, "left_out_of_the_mean_because": "the gap was under 0.2 eV", "r2SCAN": {"vacuum_step_hafnia_less_silica_eV": 1.227, "slab_gap_eV": 0.027, "highest_filled_state_shares": {"Si": 0.0, "O": 0.95, "Hf": 0.05, "P": 0.0, "Po": 0.0}, "lowest_empty_state_shares": {"Si": 0.03, "O": 0.45, "Hf": 0.0, "P": 0.01, "Po": 0.52}, "threshold_shift_V": -2.735, "largest_force_left_eV_per_angstrom": 0.104, "dopants": {"P": {"effective_coordination_number": 3.89, "oxygen_bond_angstrom": 1.539, "share_of_its_oxygens_on_Si": 0.18, "share_of_its_oxygens_on_Hf": 0.64}, "Po": {"effective_coordination_number": 3.54, "oxygen_bond_angstrom": 2.107, "share_of_its_oxygens_on_Si": 0.86, "share_of_its_oxygens_on_Hf": 0.0}}, "Si_O_Si_bridges": 43, "oxygens_on_one_Si": 10, "O_O_bonds": 0}, "structure_from_the_learned_potentials": {"cell_angstrom": [10.5, 10.5, 31.0], "elements": "Si O O O O O O Si O Si O O Si O Si Si O O O O O O O Si O Si Si Si O Si O O Si O Si O O O Si Si O O O O O O Si Si O O O O O O Si Si O O O O O Si Si O O O O Si O Si O Si O Hf Hf O Hf Hf Hf O O Hf Hf O O Hf Hf O Hf O O O O O O O Hf O Hf Hf O O O Hf O O O O O O Hf O O Hf O O O Hf O O O Hf O O O Hf O Hf O O O O O O O Hf Hf O Hf Hf O O O O O O O O O O P O O O O O P P P Po O Po O O O O O O P O P", "tags": "000101010101000101100110101010011100000101101001111000110010110010111110122221212221221211212122211112212211221111111222222112211121212112212111111111111111111111111111111", "positions_angstrom": [[4.192, 7.309, 6.599], [10.113, 2.678, 7.275], [5.676, 0.878, 5.477], [4.708, 5.371, 12.492], [7.445, 2.252, 6.982], [7.801, 9.715, 13.574], [2.158, 2.069, 6.753], [8.564, 8.315, 13.375], [2.629, 6.923, 6.371], [7.609, 0.484, 12.532], [1.363, 6.406, 8.699], [1.714, 4.864, 10.996], [7.486, 5.762, 8.933], [6.693, 7.176, 8.82], [5.198, 10.013, 6.296], [9.129, 0.211, 9.867], [8.448, 8.192, 6.732], [7.761, 5.397, 10.43], [10.149, 6.22, 11.021], [10.499, 6.681, 6.332], [5.989, 3.708, 5.609], [3.842, 3.497, 10.682], [2.034, 7.467, 10.864], [3.377, 1.341, 7.549], [2.548, 10.016, 11.067], [1.363, 6.176, 7.072], [1.789, 0.671, 10.243], [5.959, 2.256, 6.359], [8.144, 7.344, 12.173], [1.162, 3.162, 7.435], [6.44, 9.789, 7.317], [8.282, 4.675, 12.705], [1.148, 6.235, 10.328], [0.278, 0.177, 9.822], [8.837, 1.728, 7.58], [5.156, 6.067, 6.239], [8.263, 9.516, 9.135], [6.666, 4.734, 7.979], [5.213, 7.354, 9.437], [2.279, 6.528, 15.564], [4.788, 8.552, 5.693], [6.299, 3.607, 11.284], [4.989, 5.794, 10.01], [4.737, 2.256, 7.459], [8.633, 0.036, 11.379], [1.644, 3.34, 8.991], [6.424, 5.077, 6.385], [4.08, 8.486, 14.277], [8.056, 2.026, 12.825], [4.439, 2.128, 18.138], [3.977, 2.001, 15.592], [8.926, 6.031, 8.25], [8.643, 1.626, 9.187], [3.774, 10.405, 6.965], [7.207, 3.403, 12.638], [8.683, 5.881, 11.639], [4.245, 7.67, 8.196], [7.83, 5.786, 5.884], [4.639, 8.341, 10.598], [1.404, 4.589, 6.748], [8.7, 7.282, 14.698], [3.157, 8.532, 11.292], [8.938, 6.659, 6.739], [8.978, 0.225, 6.967], [3.148, 5.391, 14.791], [2.813, 1.052, 9.046], [3.314, 8.406, 12.875], [2.235, 3.438, 10.473], [1.719, 2.039, 11.168], [4.99, 4.578, 11.089], [5.359, 7.468, 14.243], [8.029, 9.513, 7.525], [4.317, 9.648, 21.992], [9.592, 1.496, 25.096], [4.344, 9.33, 23.995], [0.845, 7.891, 25.52], [6.092, 1.494, 25.097], [0.621, 3.156, 20.208], [9.592, 6.746, 25.095], [10.01, 9.628, 19.774], [2.594, 8.213, 23.703], [7.841, 9.332, 23.999], [2.593, 6.742, 25.092], [1.209, 4.085, 18.316], [0.839, 5.45, 25.462], [0.843, 4.079, 23.994], [9.496, 5.851, 21.387], [7.838, 5.452, 25.469], [2.648, 0.257, 21.346], [0.885, 9.477, 21.862], [7.844, 2.645, 25.523], [2.85, 9.073, 19.982], [6.093, 2.965, 23.707], [9.859, 7.158, 19.629], [7.844, 7.894, 25.523], [4.342, 7.891, 25.521], [7.841, 4.082, 23.997], [2.608, 3.663, 20.405], [0.989, 8.088, 20.303], [5.934, 0.236, 21.337], [0.677, 4.281, 21.869], [2.593, 2.962, 23.702], [4.34, 2.642, 25.521], [9.421, 8.545, 18.141], [7.838, 0.203, 25.471], [9.581, 0.243, 23.512], [1.985, 6.11, 17.07], [1.316, 8.891, 18.156], [0.845, 2.641, 25.52], [2.588, 0.238, 23.51], [2.698, 5.482, 21.446], [6.09, 4.458, 19.875], [4.138, 1.528, 21.143], [4.53, 3.164, 20.011], [6.302, 5.396, 17.332], [5.851, 7.768, 17.117], [5.698, 9.805, 19.648], [0.843, 9.329, 23.995], [9.591, 8.217, 23.708], [6.088, 0.242, 23.511], [0.839, 0.2, 25.464], [4.342, 4.08, 23.994], [2.589, 5.488, 23.51], [7.842, 10.069, 21.793], [4.478, 4.278, 21.879], [6.093, 6.743, 25.096], [6.087, 5.491, 23.509], [6.038, 5.917, 21.331], [0.989, 1.507, 21.419], [7.808, 6.825, 21.648], [4.343, 0.2, 25.467], [7.877, 4.248, 21.857], [6.094, 8.216, 23.708], [4.222, 6.731, 21.339], [9.58, 5.492, 23.51], [7.835, 3.342, 20.043], [9.709, 0.298, 21.328], [9.592, 2.967, 23.708], [2.593, 1.493, 25.094], [5.869, 9.686, 17.791], [4.342, 5.449, 25.466], [0.925, 6.763, 21.746], [6.425, 1.954, 20.364], [9.312, 1.923, 20.211], [10.225, 8.597, 13.592], [3.712, 4.716, 18.316], [7.83, 3.416, 17.889], [6.0, 0.559, 12.295], [3.008, 7.958, 15.389], [5.974, 0.879, 16.6], [7.133, 4.145, 16.788], [7.858, 9.621, 17.832], [10.288, 8.546, 16.198], [9.55, 4.485, 19.886], [0.762, 6.647, 14.84], [2.044, 6.187, 19.505], [6.733, 6.804, 17.938], [5.008, 2.036, 16.764], [2.512, 9.783, 18.588], [4.596, 1.358, 13.63], [2.143, 0.669, 19.129], [5.2, 5.408, 14.47], [4.554, 10.006, 14.561], [8.207, 6.94, 17.587], [3.687, 9.743, 17.632], [7.774, 4.502, 15.507], [5.788, 3.35, 16.387], [6.408, 6.928, 19.387], [2.276, 5.171, 18.326], [5.956, 3.186, 13.74], [10.19, 7.759, 14.946]]}, "structure_after_r2SCAN": {"cell_angstrom": [10.5, 10.5, 31.0], "elements": "Si O O O O O O Si O Si O O Si O Si Si O O O O O O O Si O Si Si Si O Si O O Si O Si O O O Si Si O O O O O O Si Si O O O O O O Si Si O O O O O Si Si O O O O Si O Si O Si O Hf Hf O Hf Hf Hf O O Hf Hf O O Hf Hf O Hf O O O O O O O Hf O Hf Hf O O O Hf O O O O O O Hf O O Hf O O O Hf O O O Hf O O O Hf O Hf O O O O O O O Hf Hf O Hf Hf O O O O O O O O O O P O O O O O P P P Po O Po O O O O O O P O P", "tags": "000101010101000101100110101010011100000101101001111000110010110010111110122221212221221211212122211112212211221111111222222112211121212112212111111111111111111111111111111", "positions_angstrom": [[4.192, 7.309, 6.599], [10.113, 2.678, 7.275], [5.676, 0.878, 5.477], [4.682, 5.364, 12.629], [7.445, 2.252, 6.982], [8.06, 9.88, 13.68], [2.158, 2.069, 6.753], [8.808, 8.463, 13.556], [2.629, 6.923, 6.371], [7.727, 0.6, 12.621], [1.363, 6.406, 8.699], [1.689, 4.853, 10.989], [7.486, 5.762, 8.933], [6.693, 7.176, 8.82], [5.198, 10.013, 6.296], [9.123, 0.217, 9.88], [8.448, 8.192, 6.732], [7.798, 5.589, 10.473], [10.222, 6.362, 10.995], [10.499, 6.681, 6.332], [5.989, 3.708, 5.609], [3.863, 3.553, 10.72], [2.207, 7.412, 10.939], [3.377, 1.341, 7.549], [2.524, 9.985, 11.031], [1.363, 6.176, 7.072], [1.791, 0.671, 10.252], [5.959, 2.256, 6.359], [8.365, 7.459, 12.375], [1.162, 3.162, 7.435], [6.44, 9.789, 7.317], [8.433, 4.789, 12.696], [1.226, 6.272, 10.35], [0.272, 0.195, 9.819], [8.837, 1.728, 7.58], [5.156, 6.067, 6.239], [8.263, 9.516, 9.135], [6.666, 4.734, 7.979], [5.213, 7.354, 9.437], [2.469, 6.762, 15.782], [4.788, 8.552, 5.693], [6.353, 3.727, 11.383], [5.0, 5.83, 10.085], [4.737, 2.256, 7.459], [8.605, 0.077, 11.374], [1.644, 3.34, 8.991], [6.424, 5.077, 6.385], [4.27, 8.66, 14.361], [8.221, 2.151, 12.781], [4.938, 2.598, 18.435], [4.285, 2.431, 15.894], [8.926, 6.031, 8.25], [8.643, 1.626, 9.187], [3.774, 10.405, 6.965], [7.353, 3.53, 12.692], [8.78, 6.028, 11.671], [4.245, 7.67, 8.196], [7.83, 5.786, 5.884], [4.699, 8.401, 10.567], [1.404, 4.589, 6.748], [8.91, 7.582, 14.973], [3.255, 8.581, 11.344], [8.938, 6.659, 6.739], [8.978, 0.225, 6.967], [3.316, 5.578, 15.048], [2.813, 1.052, 9.046], [3.552, 8.633, 12.911], [2.259, 3.44, 10.479], [1.743, 2.042, 11.162], [4.996, 4.634, 11.202], [5.507, 7.591, 14.317], [8.029, 9.513, 7.525], [4.778, 10.228, 22.246], [10.056, 2.105, 25.376], [4.808, 9.938, 24.275], [1.309, 8.499, 25.8], [6.557, 2.103, 25.377], [1.071, 3.711, 20.52], [10.056, 7.354, 25.375], [10.422, 10.195, 20.034], [3.058, 8.822, 23.983], [8.306, 9.941, 24.278], [3.057, 7.351, 25.372], [1.647, 4.541, 18.616], [1.304, 6.059, 25.742], [1.307, 4.688, 24.274], [9.957, 6.421, 21.66], [8.302, 6.061, 25.749], [3.109, 0.822, 21.627], [1.342, 10.062, 22.12], [8.308, 3.253, 25.802], [3.266, 9.637, 20.199], [6.557, 3.574, 23.987], [10.309, 7.726, 19.867], [8.308, 8.502, 25.803], [4.806, 8.5, 25.801], [8.306, 4.691, 24.276], [3.068, 4.248, 20.706], [1.423, 8.678, 20.563], [6.401, 0.836, 21.626], [1.131, 4.882, 22.142], [3.057, 3.571, 23.982], [4.805, 3.25, 25.801], [9.863, 9.103, 18.397], [8.302, 0.812, 25.751], [10.045, 0.852, 23.791], [2.319, 6.543, 17.339], [1.715, 9.511, 18.347], [1.309, 3.25, 25.8], [3.052, 0.847, 23.79], [3.14, 6.064, 21.73], [6.544, 5.056, 20.118], [4.585, 2.106, 21.415], [4.992, 3.745, 20.308], [6.661, 6.002, 17.498], [6.295, 8.383, 17.311], [6.191, 10.426, 19.908], [1.308, 9.938, 24.274], [10.056, 8.826, 23.987], [6.552, 0.851, 23.791], [1.304, 0.809, 25.744], [4.807, 4.689, 24.274], [3.054, 6.097, 23.789], [8.301, 10.657, 22.07], [4.96, 4.88, 22.135], [6.557, 7.351, 25.376], [6.551, 6.1, 23.789], [6.489, 6.5, 21.6], [1.452, 2.078, 21.694], [8.264, 7.415, 21.864], [4.807, 0.808, 25.746], [8.333, 4.856, 22.105], [6.558, 8.824, 23.987], [4.667, 7.31, 21.582], [10.045, 6.101, 23.79], [8.288, 3.949, 20.284], [10.161, 0.871, 21.608], [10.057, 3.575, 23.987], [3.057, 2.102, 25.374], [6.323, 10.268, 18.058], [4.807, 6.058, 25.745], [1.38, 7.361, 21.995], [6.883, 2.574, 20.687], [9.748, 2.511, 20.518], [10.474, 8.726, 13.746], [4.127, 5.208, 18.534], [8.15, 4.001, 18.072], [6.115, 0.69, 12.541], [3.158, 8.174, 15.43], [6.368, 1.414, 16.746], [7.428, 4.716, 16.979], [8.318, 10.202, 18.04], [10.621, 8.89, 16.352], [10.007, 5.064, 20.142], [0.915, 6.818, 15.136], [2.477, 6.704, 19.752], [7.13, 7.39, 18.15], [5.375, 2.538, 17.014], [2.931, 10.368, 18.818], [4.812, 1.528, 13.981], [2.58, 1.252, 19.367], [5.313, 5.558, 14.581], [4.738, 10.156, 14.774], [8.617, 7.491, 17.837], [4.112, 10.315, 17.866], [7.998, 4.985, 15.64], [6.045, 3.915, 16.615], [6.778, 7.512, 19.59], [2.69, 5.649, 18.617], [6.241, 3.395, 13.898], [10.423, 8.01, 15.182]]}, "run_times": ["melt and quench of 2 cells with the learned potential PET-MAD, 64 runs (171 atoms): 2,550 to 6,141 s each on 4 vCPUs (AMD EPYC, Intel Xeon).", "r²SCAN relaxation, 126 runs (171 atoms): 370 to 3,231 s each on 16 vCPUs (AMD EPYC, Intel Xeon).", "HSE06 single point, 4 runs (171 atoms): 713 to 1,000 s each on 16 vCPUs (AMD EPYC)."]}